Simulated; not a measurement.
{"formula": "Eu3Pd2", "space_group": "R-3", "property": "relaxed structure and formation energy", "method": {"name": "r²SCAN", "program": "dft", "known_error": "On alloys and other crystals with few anions or none in our tests, it missed measured formation enthalpies by 0.05 eV per atom and volumes by 1.5% on average. Its competing phases and elements may have used any of our builds. Put on one zero, their energies agreed within 0.13 meV per atom in nine of ten, but about one magnetic run in fifty ended in another state."}, "notes": ["A learned potential took the relaxation's first steps, and DFT finished it. No distortion of lower symmetry was looked for, except any that an order of spins or orbitals brings, so the crystal may be unstable against one.", "The hull is built from a list of measured and predicted phases of these elements, in the same method. Most of those were relaxed by a learned potential and then loosely by DFT, which in a few left the potential's cell as it was.", "In our tests the cohesive energies of 22 transition metals missed by 0.4 eV per atom on average, and a compound carries its elements' errors in proportion.", "The states at the Fermi level are averaged over about 0.1 eV.", "A label such as Eu1 counts that element's sites, in the structure's order.", "r²SCAN puts Eu's filled 4f levels too high, which narrows the gap of a compound of divalent Eu or closes it, and its volume can be 5% too small.", "r²SCAN can choose the wrong magnetic order in a metal."], "caution": "Some of these results are doubtful; see the notes after them.", "structure": {"cell": {"a": 9.116, "c": 17.274}, "sites": [["Eu", "3a", 0, 0, 0], ["Eu", "6c", 0, 0, 0.2037], ["Eu", "18f", 0.0126, 0.2573, 0.5937], ["Pd", "18f", 0.0227, 0.6082, 0.5657]], "relaxed_in": "r²SCAN", "before_relaxation": {"source": "a measured one from the Crystallography Open Database", "space_group": "R-3", "cell": {"a": 9.204, "c": 17.384}, "sites": [["Eu", "3a", 0, 0, 0], ["Eu", "6c", 0, 0, 0.208], ["Eu", "18f", 0.018, 0.254, 0.593], ["Pd", "18f", 0.023, 0.603, 0.563]]}}, "values": {"formation_energy_eV_per_atom": -0.626, "energy_above_hull_meV_per_atom": 0, "cohesive_energy_eV_per_atom": 3.58, "band_gap_eV": 0.0, "states_at_fermi_level_per_eV_per_atom": 0.76, "unenhanced_sommerfeld_coefficient_mJ_per_K2_per_mol_of_atoms": 1.79, "density_g_per_cm3": 8.04, "volume_Å3_per_atom": 27.62, "magnetic_order": "ferromagnetic", "kind_of_order_is_decided_in_this_method": true, "net_moment_μB_per_formula_unit": 21.66, "dimensions_of_bonding": 3, "is_polar": false, "nearest_neighbours_Å": {"Pd–Pd": 2.9, "Eu–Pd": 2.99}, "neighbours": {"Eu1": "6 Pd at 3.14 Å and 8 Eu (2 at 3.52 and 6 at 3.63 Å)", "Eu2": "6 Pd (3 at 2.99 and 3 at 3.15 Å) and 4 Eu (1 at 3.52 and 3 at 3.68 Å)", "Eu3": "5 Pd at 3.05 to 3.46 Å and 3 Eu (1 at 3.63, 1 at 3.68 and 1 at 3.79 Å)", "Pd": "1 Pd at 2.90 Å and 8 Eu at 2.99 to 3.46 Å"}, "lowest_mixture_of_other_formulas": [{"formula": "Eu5Pd3", "space_group": "I4/mcm", "share_of_atoms": 0.64, "formation_energy_eV_per_atom": -0.586, "structure_is_by_analogy": true}, {"formula": "Eu5Pd4", "space_group": "Pnma", "share_of_atoms": 0.36, "formation_energy_eV_per_atom": -0.662, "structure_is_by_analogy": true}], "energy_above_that_mixture_meV_per_atom": -13}, "measured": ["Measured at an unlisted temperature: a = 9.204 Å and c = 17.384 Å (Iandelli and Palenzona, Journal of the Less-Common Metals 40, 263, 1975; COD 1524589). The relaxed volume is 2.5% smaller. In the measured cell, the relaxed fractional coordinates put every atom within 0.08 Å of its measured place. One Pd atom's nearest Pd in the measured crystal lies at 2.79 Å, and in the relaxed one those two lie 2.90 Å apart. Either the calculation or the measurement may be at fault, since published coordinates are often much less sure than the cell.", "Measured: volume 28.34 Å³/atom (diffraction)."], "notes_on_the_results": {"notes": ["The formation energy is relative to distorted bcc Eu (antiferromagnetic in r²SCAN) and fcc Pd (ferromagnetic in r²SCAN, unlike the real metal; the moments lower that metal by about 10 meV per Pd atom).", "Learned potentials relaxed some other structures of this formula and put them higher, and DFT didn't calculate them, so one may still be lower. The nearest is in space group P4/mbm, and is estimated to lie about 25 meV per atom higher.", "The relaxed crystal is itself among the listed phases, one from the Materials Project, and the Materials Project or the COD lists a sample in its space group."]}, "run_times": {"relaxation_and_ground_state": ["r²SCAN single point (15 atoms, 3×3×3 k-mesh, spin-polarised): 29 s on 4 vCPUs (AMD EPYC).", "r²SCAN single point, 17 runs (spin-polarised): from 16 s (15 atoms, 5×5×5 k-mesh, light settings) to 2.4 min (30 atoms, 108 k-points, light settings) on 16 vCPUs (AMD EPYC), summing to 12 min.", "r²SCAN relaxation (15 atoms, 108 k-points, spin-polarised, 4 steps): 40 s on 16 vCPUs (AMD EPYC).", "r²SCAN single point with band energies (15 atoms, 324 k-points, bands at 112 k-points, spin-polarised): 93 s on 16 vCPUs (AMD EPYC).", "Together these used 3.8 vCPU-hours."]}}